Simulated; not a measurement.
{"material": "amorphous SiO₂/largely crystalline HfO₂ with an oxide layer of 75% La and 25% Rb", "family": "dipole layers between amorphous silica and largely crystalline hafnia", "design": {"dopant": "Rb", "codopant": "La", "share": 75}, "added_cations_1e14_per_cm2": {"La": 5.44, "Rb": 1.81}, "method": "Learned potentials made this structure. NEP89 quenched the two films, and PET-MAD relaxed them, and then, with every mass set to 25 u, melted the middle of the stack at 5000 K, held it at 3200 K for 4.5 ps, cooled it to 1400 K in 9 ps and then to 100 K, and relaxed it. r²SCAN at 500 eV (PAW, Γ point, dipole correction) then relaxed it for up to 12 steps, towards 0.12 eV/Å. Atoms tagged 0 stayed where the potentials put them, and those tagged 2 moved as one body. The undoped stacks' and crystalline oxides' values were calculated beforehand in the DFT code, with the same PAW files. A threshold shift is the vacuum step of a blank, which is the same stack with a layer of HfO₂, less this stack's.", "check_against_measurements": "This method missed its check: for six elements, differences between mean shifts were 0.32 V off, where 0.25 was allowed and predicting no change gives 0.44. That supports a large change's direction, and not its size. The other quantities are unchecked. No measured shift was compared for Rb.", "limits": "There is no silicon channel, gate metal or fixed charge, and the layer was put at the interface by hand. The potentials have no explicit long-range electrostatics. PET-MAD's energies favour large dipoles more than r²SCAN's do, so it probably exaggerates differences between layers. The slab's free faces can set its gap. The melt's height is fixed by an assumed volume for each oxide, which the added thickness mostly repeats.", "note": "This is one small glass. Its step scatters from glass to glass by 0.6 to 1.2 V, depending on the layer, so only the mean of many is a prediction. A state's shares are as the DFT code divides it among the atoms, and another division would give other shares.", "zero_of_the_shifts": "The blank only adds HfO₂ to HfO₂, which should shift nothing, yet its vacuum step lies 0.26 ± 0.05 V from that of the stack with no layer, for an unknown cause. So the zero of these shifts is unsure by about that much, and those from the blank were mostly more negative than the measured ones.", "threshold_shift_of_all_cells_V": {"mean": -1.153, "standard_error": 0.085, "cells": 126, "mean_from_the_stack_with_no_layer": -0.885}, "r2SCAN": {"vacuum_step_hafnia_less_silica_eV": -0.158, "slab_gap_eV": 4.106, "highest_filled_state_shares": {"Si": 0.0, "O": 0.96, "Hf": 0.04, "Rb": 0.0, "La": 0.0}, "lowest_empty_state_shares": {"Si": 0.25, "O": 0.66, "Hf": 0.01, "Rb": 0.03, "La": 0.05}, "threshold_shift_V": -1.864, "largest_force_left_eV_per_angstrom": 0.497, "dopants": {"La": {"effective_coordination_number": 5.51, "oxygen_bond_angstrom": 2.409, "share_of_its_oxygens_on_Si": 0.44, "share_of_its_oxygens_on_Hf": 0.59}, "Rb": {"effective_coordination_number": 6.21, "oxygen_bond_angstrom": 2.969, "share_of_its_oxygens_on_Si": 0.92, "share_of_its_oxygens_on_Hf": 0.08}}, "Si_O_Si_bridges": 39, "oxygens_on_one_Si": 18, "O_O_bonds": 0}, "structure_from_the_learned_potentials": {"cell_angstrom": [10.5, 10.5, 30.0], "elements": "Si O Si O Si O Si Si O O O Si O Si O O O Si O O O O Si O Si O O O O Si O O O O O O Si Si Si Si Si O O O O O Si O O O O O O O O O Si O O O Si Si O O O Si O Si O O Si Si O O Hf Hf O O Hf O Hf O O O O Hf Hf O Hf O Hf O O Hf O O O O O Hf O Hf O O O O Hf O O O O Hf O O Hf O O Hf Hf O O Hf O Hf Hf O Hf O O O Hf O O O Hf O O O O O O Hf Hf O O Rb La O La La La O O O O O O O La La Rb O", "tags": "010100001111110111111101100110010010111010000111100000100001010011010010121221122121122112221112211121211111221211112211122212121221221222121222111111111111111111", "positions_angstrom": [[3.743, 9.258, 7.578], [2.918, 4.072, 10.059], [0.996, 9.025, 6.737], [4.97, 3.491, 11.609], [5.669, 6.847, 7.744], [3.729, 0.395, 7.792], [1.188, 6.043, 6.417], [9.689, 3.949, 6.186], [8.623, 10.233, 12.495], [2.19, 8.922, 13.267], [1.506, 3.907, 12.275], [8.733, 0.927, 9.571], [1.736, 7.72, 10.756], [1.44, 3.806, 10.66], [6.398, 7.084, 9.169], [4.506, 8.417, 15.354], [9.094, 8.783, 17.251], [0.842, 4.978, 13.382], [0.258, 4.797, 10.275], [9.028, 9.874, 9.992], [0.053, 1.24, 16.921], [1.024, 2.339, 10.145], [3.985, 4.706, 6.539], [2.207, 2.028, 15.651], [8.062, 9.997, 17.429], [5.349, 4.508, 5.613], [6.988, 3.467, 7.447], [8.917, 1.776, 10.961], [6.079, 7.252, 17.215], [10.188, 5.199, 8.852], [9.614, 4.097, 7.813], [0.644, 0.968, 12.276], [8.946, 6.193, 9.136], [3.477, 3.138, 6.777], [1.83, 4.636, 14.602], [4.702, 2.614, 8.859], [5.469, 7.139, 15.696], [8.962, 9.055, 11.397], [4.11, 2.931, 10.404], [4.295, 1.884, 7.474], [1.09, 2.535, 16.69], [2.595, 9.152, 6.429], [4.532, 5.652, 7.789], [8.241, 4.316, 5.48], [0.747, 9.041, 8.347], [3.228, 1.675, 11.199], [1.299, 7.991, 12.353], [7.871, 7.91, 11.115], [10.25, 8.385, 12.053], [8.18, 1.117, 6.442], [0.695, 7.567, 6.07], [9.844, 1.242, 8.452], [0.072, 10.287, 6.248], [0.232, 5.026, 5.6], [1.712, 10.254, 10.311], [2.716, 5.594, 6.014], [6.854, 4.629, 6.295], [5.634, 1.477, 6.662], [7.288, 1.22, 8.853], [1.358, 6.494, 13.0], [9.772, 1.103, 6.8], [9.501, 1.139, 12.363], [5.046, 8.304, 7.242], [3.22, 8.6, 8.971], [7.255, 5.45, 11.178], [7.669, 6.569, 10.132], [6.85, 6.189, 6.805], [1.762, 8.843, 9.594], [0.929, 5.877, 8.028], [10.278, 2.436, 6.002], [1.677, 1.148, 11.02], [7.044, 1.832, 7.357], [1.448, 2.97, 18.234], [2.89, 2.993, 22.507], [9.068, 2.192, 15.622], [1.641, 6.485, 24.093], [5.744, 4.74, 24.517], [6.87, 5.262, 19.546], [2.495, 9.875, 20.354], [0.494, 4.736, 24.52], [1.641, 2.987, 24.093], [3.964, 1.175, 20.806], [8.139, 2.987, 22.507], [6.546, 0.914, 20.382], [1.125, 6.139, 17.713], [9.553, 8.235, 22.989], [6.891, 2.988, 24.094], [4.042, 6.583, 18.761], [2.807, 3.019, 20.376], [0.497, 8.236, 24.513], [4.303, 8.239, 22.989], [5.418, 9.989, 22.704], [1.583, 4.769, 20.228], [5.884, 1.798, 15.97], [4.552, 0.744, 16.988], [0.496, 1.238, 24.516], [8.138, 6.491, 22.506], [9.318, 1.126, 20.874], [1.588, 7.91, 19.972], [5.286, 8.206, 18.898], [2.937, 4.741, 24.465], [8.17, 6.569, 20.367], [0.167, 6.484, 22.704], [7.83, 0.543, 16.154], [4.028, 8.194, 20.875], [1.526, 1.393, 20.469], [7.946, 9.982, 20.442], [9.246, 8.362, 20.858], [0.169, 2.988, 22.703], [2.888, 9.987, 22.505], [1.531, 8.61, 16.66], [9.554, 4.736, 22.99], [0.916, 10.006, 18.97], [6.768, 8.166, 20.223], [5.081, 1.1, 18.958], [4.798, 1.102, 14.361], [8.188, 1.241, 24.465], [1.64, 9.986, 24.09], [0.343, 8.124, 18.215], [4.096, 2.89, 18.895], [3.934, 9.778, 18.929], [9.554, 1.238, 22.989], [5.746, 1.238, 24.518], [6.89, 6.488, 24.092], [0.004, 1.338, 19.135], [2.938, 8.238, 24.464], [2.919, 6.432, 20.409], [2.938, 1.24, 24.458], [4.4, 5.902, 15.86], [8.185, 4.739, 24.462], [4.303, 4.739, 22.99], [8.747, 0.295, 18.694], [8.189, 8.238, 24.465], [8.138, 9.989, 22.508], [0.059, 4.826, 18.954], [5.417, 2.988, 22.705], [2.888, 6.488, 22.506], [5.746, 8.241, 24.516], [9.242, 1.983, 13.674], [0.165, 9.987, 22.703], [4.042, 4.698, 20.917], [4.306, 1.238, 22.988], [6.892, 9.988, 24.094], [5.417, 6.49, 22.702], [9.472, 6.557, 18.843], [4.272, 6.332, 10.941], [7.525, 4.929, 13.455], [4.828, 3.42, 15.742], [5.27, 4.693, 17.82], [2.278, 6.644, 15.766], [7.619, 3.076, 20.185], [9.344, 4.872, 20.819], [6.592, 9.763, 18.149], [6.529, 6.731, 14.516], [10.461, 3.559, 16.091], [6.424, 2.393, 17.965], [9.757, 4.971, 13.479], [9.448, 3.134, 18.783], [2.999, 10.199, 15.619], [3.58, 3.041, 13.925], [5.777, 9.44, 13.032], [7.462, 3.235, 15.332]]}, "structure_after_r2SCAN": {"cell_angstrom": [10.5, 10.5, 30.0], "elements": "Si O Si O Si O Si Si O O O Si O Si O O O Si O O O O Si O Si O O O O Si O O O O O O Si Si Si Si Si O O O O O Si O O O O O O O O O Si O O O Si Si O O O Si O Si O O Si Si O O Hf Hf O O Hf O Hf O O O O Hf Hf O Hf O Hf O O Hf O O O O O Hf O Hf O O O O Hf O O O O Hf O O Hf O O Hf Hf O O Hf O Hf Hf O Hf O O O Hf O O O Hf O O O O O O Hf Hf O O Rb La O La La La O O O O O O O La La Rb O", "tags": "010100001111110111111101100110010010111010000111100000100001010011010010121221122121122112221112211121211111221211112211122212121221221222121222111111111111111111", "positions_angstrom": [[3.743, 9.258, 7.578], [2.895, 4.009, 10.036], [0.996, 9.025, 6.737], [4.968, 3.409, 11.578], [5.669, 6.847, 7.744], [3.729, 0.395, 7.792], [1.188, 6.043, 6.417], [9.689, 3.949, 6.186], [8.658, 10.112, 12.483], [2.19, 8.722, 12.998], [1.428, 3.717, 12.187], [8.732, 0.91, 9.591], [1.69, 7.506, 10.6], [1.409, 3.679, 10.581], [6.398, 7.084, 9.169], [4.241, 7.672, 15.028], [8.865, 8.022, 16.639], [0.71, 4.78, 13.267], [0.248, 4.705, 10.236], [8.991, 9.84, 9.961], [-0.081, 0.597, 16.335], [1.023, 2.213, 10.039], [3.985, 4.706, 6.539], [2.006, 1.516, 15.155], [7.847, 9.25, 16.8], [5.349, 4.508, 5.613], [6.988, 3.467, 7.447], [8.885, 1.717, 11.013], [5.881, 6.384, 16.635], [10.188, 5.199, 8.852], [9.614, 4.097, 7.813], [0.6, 0.947, 12.272], [8.946, 6.193, 9.136], [3.477, 3.138, 6.777], [1.6, 4.333, 14.524], [4.702, 2.614, 8.859], [5.406, 6.505, 15.058], [8.96, 8.98, 11.352], [4.083, 2.87, 10.383], [4.295, 1.884, 7.474], [0.917, 1.915, 16.245], [2.595, 9.152, 6.429], [4.532, 5.652, 7.789], [8.241, 4.316, 5.48], [0.747, 9.041, 8.347], [3.186, 1.606, 11.121], [1.251, 7.736, 12.198], [7.856, 7.842, 11.084], [10.239, 8.229, 11.926], [8.18, 1.117, 6.442], [0.695, 7.567, 6.07], [9.844, 1.242, 8.452], [0.072, 10.287, 6.248], [0.232, 5.026, 5.6], [1.667, 10.105, 10.412], [2.716, 5.594, 6.014], [6.854, 4.629, 6.295], [5.634, 1.477, 6.662], [7.288, 1.22, 8.853], [1.318, 6.263, 12.871], [9.772, 1.103, 6.8], [9.45, 1.074, 12.458], [5.046, 8.304, 7.242], [3.22, 8.6, 8.971], [7.197, 5.322, 11.024], [7.655, 6.522, 10.11], [6.85, 6.189, 6.805], [1.749, 8.756, 9.587], [0.929, 5.877, 8.028], [10.278, 2.436, 6.002], [1.625, 1.057, 11.003], [7.044, 1.832, 7.357], [1.284, 2.125, 17.858], [2.699, 2.161, 21.821], [8.667, 1.845, 15.869], [1.45, 5.653, 23.408], [5.554, 3.907, 23.831], [6.645, 4.438, 19.043], [2.294, 9.114, 19.741], [0.304, 3.904, 23.834], [1.451, 2.155, 23.408], [3.76, 0.331, 20.136], [7.948, 2.154, 21.822], [6.316, 0.05, 19.78], [1.148, 5.476, 17.682], [9.362, 7.403, 22.303], [6.7, 2.155, 23.408], [3.766, 5.795, 17.997], [2.604, 2.218, 19.704], [0.306, 7.404, 23.828], [4.113, 7.407, 22.303], [5.228, 9.157, 22.018], [1.295, 3.892, 19.715], [5.684, 1.117, 15.383], [4.447, -0.059, 16.327], [0.306, 0.405, 23.83], [7.948, 5.658, 21.821], [9.092, 0.335, 20.222], [1.345, 7.25, 19.554], [5.046, 7.416, 18.31], [2.747, 3.908, 23.78], [7.978, 5.745, 19.698], [-0.024, 5.652, 22.018], [7.624, -0.086, 15.628], [3.875, 7.314, 20.149], [1.318, 0.54, 19.935], [7.72, 9.144, 19.764], [9.093, 7.542, 20.081], [-0.022, 2.155, 22.017], [2.697, 9.154, 21.82], [1.268, 7.782, 16.189], [9.363, 3.903, 22.304], [0.701, 9.241, 18.328], [6.584, 7.33, 19.581], [4.896, 0.291, 18.326], [4.706, 0.777, 13.716], [7.998, 0.409, 23.779], [1.449, 9.154, 23.405], [0.052, 7.357, 17.76], [3.99, 2.093, 18.301], [3.695, 8.983, 18.234], [9.363, 0.406, 22.304], [5.555, 0.405, 23.833], [6.699, 5.656, 23.406], [-0.171, 0.517, 18.577], [2.748, 7.405, 23.778], [2.566, 5.594, 19.664], [2.747, 0.407, 23.773], [4.615, 5.074, 14.725], [7.994, 3.906, 23.776], [4.113, 3.906, 22.304], [8.55, -0.477, 18.065], [7.998, 7.406, 23.78], [7.947, 9.157, 21.822], [-0.164, 3.968, 18.314], [5.227, 2.156, 22.019], [2.698, 5.656, 21.821], [5.556, 7.408, 23.83], [9.104, 1.814, 13.807], [-0.026, 9.154, 22.018], [3.791, 3.928, 20.213], [4.115, 0.405, 22.302], [6.701, 9.156, 23.409], [5.227, 5.657, 22.016], [9.187, 5.657, 18.073], [4.313, 6.198, 11.185], [7.402, 4.52, 13.214], [4.478, 2.63, 15.602], [5.301, 3.951, 17.217], [2.515, 5.95, 15.839], [7.35, 2.214, 19.612], [9.152, 4.015, 20.101], [6.398, 8.952, 17.554], [6.595, 6.594, 13.954], [10.332, 3.152, 16.071], [6.35, 1.565, 17.435], [9.635, 4.776, 13.266], [9.067, 2.26, 17.993], [2.627, 9.572, 15.196], [3.471, 2.823, 13.685], [5.815, 9.044, 12.766], [7.139, 2.903, 15.212]]}, "run_times": ["melt and quench of 2 cells with the learned potential PET-MAD, 64 runs (162 atoms): 1,971 to 5,144 s each on 4 vCPUs (AMD EPYC, Intel Xeon).", "r²SCAN relaxation, 126 runs (162 atoms): 99 to 1,410 s each on 16 vCPUs (AMD EPYC, Intel Xeon).", "HSE06 single point, 4 runs (162 atoms): 381 to 1,614 s each on 16 vCPUs (AMD EPYC, Intel Xeon)."]}